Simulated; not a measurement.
{"material": "amorphous SiO₂/largely crystalline HfO₂ with an oxide layer of 50% La and 50% Pm", "family": "dipole layers between amorphous silica and largely crystalline hafnia", "design": {"dopant": "La", "codopant": "Pm", "share": 50}, "added_cations_1e14_per_cm2": {"La": 3.63, "Pm": 3.63}, "method": "Learned potentials made this structure. NEP89 quenched the two films, and PET-MAD relaxed them, and then, with every mass set to 25 u, melted the middle of the stack at 5000 K, held it at 3200 K for 4.5 ps, cooled it to 1400 K in 9 ps and then to 100 K, and relaxed it. r²SCAN in our DFT code at 500 eV (PAW, Γ point, dipole correction) then relaxed it for up to 12 steps, towards 0.12 eV/Å. Atoms tagged 0 stayed where the potentials put them, and those tagged 2 moved as one body. The undoped stacks' and crystalline oxides' values were calculated beforehand in our DFT code, with the same PAW files. A threshold shift is the vacuum step of a blank, which is the same stack with a layer of HfO₂, less this stack's. The learned potential is poor for open 4f shells, so it melted La in place of Pm, and only the DFT relaxation tells the two apart. There Pm is trivalent, with its 4f electrons held in the core, so their levels are left out of the gap.", "check_against_measurements": "This method missed its check: for six elements, differences between mean shifts were 0.32 V off, where 0.25 was allowed and predicting no change gives 0.44. That supports a large change's direction, and not its size. The other quantities are unchecked. No measured shift was compared for Pm.", "limits": "There is no silicon channel, gate metal or fixed charge, and the layer was put at the interface by hand. The potentials have no explicit long-range electrostatics. PET-MAD's energies favour large dipoles more than r²SCAN's do, so it probably exaggerates differences between layers. The slab's free faces can set its gap. The melt's height is fixed by an assumed volume for each oxide, which the added thickness mostly repeats.", "note": "This is one small glass. Its step scatters from glass to glass by 0.6 to 1.2 V, depending on the layer, so only the mean of many is a prediction. A state's shares are as our DFT code divides it among the atoms, and another division would give other shares.", "caution": "Some of these results are doubtful; see the notes after them.", "zero_of_the_shifts": "The blank only adds HfO₂ to HfO₂, which should shift nothing, yet its vacuum step lies 0.26 ± 0.05 V from that of the stack with no layer, for an unknown cause. So the zero of these shifts is unsure by about that much, and those from the blank were mostly more negative than the measured ones.", "threshold_shift_of_all_cells_V": {"mean": -0.675, "standard_error": 0.064, "cells": 128, "mean_from_the_stack_with_no_layer": -0.411}, "r2SCAN": {"vacuum_step_hafnia_less_silica_eV": -0.195, "slab_gap_eV": 3.636, "highest_filled_state_shares": {"O": 0.95, "Si": 0.01, "Hf": 0.0, "Pm": 0.01, "La": 0.02}, "lowest_empty_state_shares": {"O": 0.23, "Si": 0.02, "Hf": 0.0, "Pm": 0.01, "La": 0.75}, "threshold_shift_V": -1.495, "largest_force_left_eV_per_angstrom": 0.11, "dopants": {"La": {"effective_coordination_number": 4.41, "oxygen_bond_angstrom": 2.397, "share_of_its_oxygens_on_Si": 0.74, "share_of_its_oxygens_on_Hf": 0.26}, "Pm": {"effective_coordination_number": 5.68, "oxygen_bond_angstrom": 2.38, "share_of_its_oxygens_on_Si": 0.58, "share_of_its_oxygens_on_Hf": 0.37}}, "Si_O_Si_bridges": 38, "oxygens_on_one_Si": 20, "O_O_bonds": 0}, "structure_from_the_learned_potentials": {"cell_angstrom": [10.5, 10.5, 29.0], "elements": "O O O O O O O O O Si O O Si Si O Si Si Si O O O O O O O Si O O O O O Si O O O O O O O O O O Si Si Si O Si O O O Si O O O Si Si O O Si Si Si O Si O Si Si O O Si O Si Si O Hf O O O O O O O Hf Hf O O O Hf Hf O Hf O O O Hf Hf O Hf O O O Hf O O O O O O Hf O O O O Hf O O Hf O Hf Hf O O O O Hf O Hf O O O O O Hf O Hf Hf O Hf Hf O Hf O Hf O O Pm O La Pm Pm O O La O La O Pm O O O La O O O O", "tags": "10010001001010111010110111011000110111100011001000000010111011111011000022212112122111212112221111111212121121222111112212211211122222122122212211111111111111111111", "positions_angstrom": [[2.417, 2.367, 10.109], [7.977, 2.748, 6.731], [0.426, 9.484, 7.313], [0.313, 2.944, 12.311], [2.584, 2.646, 5.603], [4.185, 0.449, 6.064], [9.515, 9.741, 5.126], [5.278, 8.548, 10.385], [2.039, 4.202, 7.63], [7.746, 1.691, 7.926], [1.015, 0.738, 13.72], [6.371, 1.012, 7.47], [2.328, 0.961, 9.363], [0.568, 9.525, 5.687], [1.206, 6.902, 13.711], [5.258, 4.902, 9.513], [5.406, 7.374, 11.514], [9.56, 9.828, 8.101], [5.613, 0.674, 10.071], [1.297, 8.131, 5.189], [8.726, 5.934, 10.039], [3.312, 10.212, 9.683], [8.597, 4.931, 5.489], [0.566, 4.36, 17.887], [7.524, 2.26, 9.426], [10.308, 1.551, 12.98], [0.085, 3.268, 6.101], [6.712, 7.37, 14.881], [5.486, 5.926, 10.75], [8.351, 9.051, 7.345], [9.152, 0.88, 7.931], [5.559, 10.349, 6.722], [2.292, 6.263, 16.206], [7.08, 3.395, 14.181], [2.138, 6.81, 7.365], [1.409, 3.777, 15.443], [9.458, 9.361, 9.665], [9.177, 1.727, 14.192], [4.218, 7.562, 12.559], [9.245, 4.48, 8.073], [2.243, 1.184, 7.756], [7.773, 6.522, 7.44], [0.153, 3.608, 16.403], [5.791, 2.956, 13.255], [9.147, 3.828, 6.565], [1.614, 5.299, 5.307], [1.09, 7.006, 15.366], [8.038, 7.598, 5.104], [1.598, 0.23, 5.354], [6.657, 4.666, 8.7], [1.607, 3.85, 6.111], [4.051, 5.562, 8.623], [10.165, 6.702, 6.469], [6.602, 9.758, 5.583], [6.119, 2.206, 10.31], [1.216, 6.734, 6.03], [0.839, 0.466, 9.821], [6.721, 9.824, 13.884], [4.891, 9.818, 9.514], [2.69, 1.112, 6.186], [7.228, 8.353, 13.666], [6.904, 7.61, 12.214], [10.425, 10.059, 10.801], [0.607, 8.861, 11.626], [8.212, 2.744, 15.098], [8.066, 5.465, 8.621], [5.003, 3.326, 9.88], [9.66, 0.593, 11.796], [8.619, 6.443, 6.068], [5.19, 9.317, 7.954], [2.451, 5.576, 8.378], [8.099, 9.102, 5.734], [5.517, 3.867, 22.079], [4.047, 7.367, 23.466], [2.752, 2.12, 23.841], [6.111, 3.8, 18.351], [5.194, 9.117, 23.892], [6.296, 5.7, 20.2], [6.506, 2.599, 11.813], [8.047, 3.868, 21.889], [6.084, 7.737, 18.14], [6.634, 5.617, 22.37], [1.383, 2.12, 22.366], [0.869, 10.408, 18.151], [6.334, 9.158, 20.271], [9.133, 5.586, 20.121], [1.384, 9.119, 22.364], [7.284, 2.056, 18.368], [10.445, 2.117, 23.893], [10.305, 0.233, 19.835], [3.431, 4.134, 18.07], [2.753, 9.122, 23.839], [2.751, 5.623, 23.84], [4.047, 0.367, 23.469], [4.685, 3.91, 19.766], [6.173, 0.28, 18.162], [7.582, 5.338, 18.689], [8.708, 0.636, 18.696], [7.523, 1.852, 16.276], [5.031, 1.607, 13.739], [10.129, 7.327, 19.854], [2.797, 7.369, 21.882], [1.165, 8.658, 15.568], [5.192, 5.616, 23.892], [9.107, 9.05, 19.978], [8.002, 5.62, 23.845], [8.652, 3.53, 18.765], [10.314, 3.976, 19.837], [0.267, 3.87, 22.08], [0.955, 7.431, 18.378], [0.268, 7.369, 22.079], [10.446, 9.119, 23.892], [9.298, 7.368, 23.472], [0.619, 2.118, 20.167], [7.222, 5.679, 16.766], [8.368, 7.157, 16.126], [1.105, 9.115, 20.306], [7.58, 9.159, 18.598], [4.046, 3.866, 23.47], [8.047, 0.369, 21.887], [3.813, 9.078, 20.125], [8.004, 2.121, 23.846], [8.049, 7.368, 21.887], [2.361, 9.03, 18.652], [8.856, 8.063, 13.834], [6.635, 2.119, 22.372], [1.148, 5.532, 20.169], [8.642, 7.2, 18.305], [0.111, 2.038, 16.833], [2.797, 0.369, 21.883], [5.519, 0.369, 22.08], [9.3, 0.367, 23.47], [0.268, 0.369, 22.076], [1.382, 5.62, 22.366], [4.958, 7.427, 19.79], [5.194, 2.118, 23.896], [6.635, 9.118, 22.369], [4.855, 0.352, 19.796], [5.521, 7.368, 22.078], [9.297, 3.868, 23.473], [8.003, 9.121, 23.844], [2.289, 5.774, 18.349], [2.795, 3.869, 21.885], [10.444, 5.619, 23.894], [2.554, 8.874, 13.456], [6.362, 1.97, 20.219], [0.496, 3.534, 10.028], [5.34, 0.195, 15.571], [2.435, 2.014, 17.673], [3.598, 0.031, 18.126], [3.554, 7.426, 18.137], [9.798, 7.002, 11.992], [4.092, 8.727, 15.238], [2.781, 2.774, 13.908], [4.652, 4.086, 13.359], [10.16, 10.45, 15.936], [3.311, 1.488, 15.713], [8.287, 9.147, 16.637], [10.155, 6.419, 15.825], [4.758, 6.764, 16.012], [3.79, 5.73, 19.92], [1.564, 5.51, 9.736], [9.186, 3.887, 15.734], [3.82, 2.103, 19.771]]}, "structure_after_r2SCAN": {"cell_angstrom": [10.5, 10.5, 29.0], "elements": "O O O O O O O O O Si O O Si Si O Si Si Si O O O O O O O Si O O O O O Si O O O O O O O O O O Si Si Si O Si O O O Si O O O Si Si O O Si Si Si O Si O Si Si O O Si O Si Si O Hf O O O O O O O Hf Hf O O O Hf Hf O Hf O O O Hf Hf O Hf O O O Hf O O O O O O Hf O O O O Hf O O Hf O Hf Hf O O O O Hf O Hf O O O O O Hf O Hf Hf O Hf Hf O Hf O Hf O O Pm O La Pm Pm O O La O La O Pm O O O La O O O O", "tags": "10010001001010111010110111011000110111100011001000000010111011111011000022212112122111212112221111111212121121222111112212211211122222122122212211111111111111111111", "positions_angstrom": [[2.411, 2.263, 10.193], [7.977, 2.748, 6.731], [0.426, 9.484, 7.313], [0.164, 2.674, 12.187], [2.584, 2.646, 5.603], [4.185, 0.449, 6.064], [9.515, 9.741, 5.126], [5.046, 8.384, 10.325], [2.039, 4.202, 7.63], [7.746, 1.691, 7.926], [0.805, 0.386, 13.478], [6.371, 1.012, 7.47], [2.292, 0.909, 9.353], [0.568, 9.525, 5.687], [1.206, 6.646, 13.278], [5.232, 4.812, 9.457], [5.342, 7.224, 11.441], [9.56, 9.828, 8.101], [5.578, 0.56, 10.068], [1.297, 8.131, 5.189], [8.713, 5.902, 10.026], [3.252, 10.151, 9.657], [8.597, 4.931, 5.489], [0.398, 3.763, 17.491], [7.475, 2.213, 9.433], [10.12, 1.277, 12.806], [0.085, 3.268, 6.101], [6.742, 7.077, 14.455], [5.448, 5.741, 10.76], [8.351, 9.051, 7.345], [9.152, 0.88, 7.931], [5.559, 10.349, 6.722], [2.107, 5.717, 15.682], [6.997, 3.256, 13.992], [2.138, 6.81, 7.365], [1.148, 3.273, 15.038], [9.471, 9.212, 9.597], [8.945, 1.366, 13.952], [4.212, 7.286, 12.566], [9.245, 4.48, 8.073], [2.243, 1.184, 7.756], [7.773, 6.522, 7.44], [-0.029, 3.017, 16.06], [5.616, 2.892, 13.216], [9.147, 3.828, 6.565], [1.614, 5.299, 5.307], [0.955, 6.565, 14.915], [8.038, 7.598, 5.104], [1.598, 0.23, 5.354], [6.657, 4.666, 8.7], [1.607, 3.85, 6.111], [4.051, 5.562, 8.623], [10.165, 6.702, 6.469], [6.602, 9.758, 5.583], [6.017, 2.123, 10.224], [1.216, 6.734, 6.03], [0.774, 0.441, 9.733], [6.448, 9.653, 13.76], [4.82, 9.726, 9.506], [2.69, 1.112, 6.186], [7.179, 8.308, 13.434], [6.872, 7.597, 11.961], [10.426, 9.95, 10.7], [0.713, 8.8, 11.475], [7.988, 2.366, 14.861], [8.066, 5.465, 8.621], [4.936, 3.208, 9.631], [9.465, 0.393, 11.59], [8.619, 6.443, 6.068], [5.19, 9.317, 7.954], [2.451, 5.576, 8.378], [8.099, 9.102, 5.734], [5.278, 3.226, 21.572], [3.809, 6.726, 22.959], [2.513, 1.479, 23.334], [5.894, 3.19, 17.884], [4.955, 8.476, 23.384], [6.089, 5.09, 19.704], [6.232, 2.621, 11.715], [7.808, 3.227, 21.382], [5.975, 7.159, 17.672], [6.395, 4.976, 21.862], [1.144, 1.479, 21.859], [0.658, 9.794, 17.635], [6.096, 8.56, 19.789], [8.926, 4.965, 19.65], [1.146, 8.478, 21.857], [7.077, 1.462, 17.965], [10.207, 1.476, 23.386], [10.13, -0.407, 19.341], [3.171, 3.41, 17.598], [2.514, 8.481, 23.332], [2.512, 4.982, 23.333], [3.809, -0.274, 22.962], [4.442, 3.246, 19.268], [5.964, -0.316, 17.68], [7.36, 4.718, 18.209], [8.492, 0.06, 18.309], [7.206, 1.405, 15.899], [4.894, 1.524, 13.666], [9.97, 6.685, 19.362], [2.559, 6.728, 21.374], [1.057, 8.194, 15.271], [4.954, 4.975, 23.384], [8.934, 8.414, 19.505], [7.763, 4.979, 23.338], [8.448, 2.912, 18.318], [10.102, 3.365, 19.391], [0.028, 3.228, 21.572], [0.777, 6.771, 17.856], [0.03, 6.728, 21.571], [10.207, 8.478, 23.384], [9.06, 6.727, 22.964], [0.443, 1.484, 19.654], [6.956, 5.136, 16.284], [8.192, 6.6, 15.797], [0.932, 8.468, 19.77], [7.394, 8.592, 18.169], [3.808, 3.225, 22.962], [7.809, -0.272, 21.38], [3.58, 8.428, 19.568], [7.765, 1.48, 23.339], [7.81, 6.726, 21.38], [2.17, 8.383, 18.056], [8.826, 8.327, 13.498], [6.396, 1.478, 21.864], [0.949, 4.924, 19.69], [8.489, 6.548, 17.852], [-0.068, 1.444, 16.429], [2.558, -0.272, 21.376], [5.281, -0.272, 21.572], [9.061, -0.274, 22.963], [0.03, -0.272, 21.568], [1.144, 4.979, 21.858], [4.774, 6.803, 19.236], [4.955, 1.477, 23.389], [6.397, 8.477, 21.862], [4.603, -0.29, 19.312], [5.283, 6.727, 21.571], [9.059, 3.227, 22.966], [7.764, 8.48, 23.337], [2.146, 5.136, 17.848], [2.556, 3.228, 21.378], [10.206, 4.978, 23.387], [2.436, 8.631, 13.322], [6.073, 1.362, 19.745], [0.512, 3.504, 10.035], [5.026, -0.148, 15.38], [2.15, 1.337, 17.317], [3.394, -0.553, 17.613], [3.409, 6.778, 17.597], [9.734, 6.99, 11.834], [3.941, 8.381, 14.988], [2.61, 2.373, 13.633], [4.518, 4.051, 13.478], [9.955, 9.898, 15.475], [2.94, 0.861, 15.282], [8.234, 8.603, 16.285], [9.938, 6.024, 15.099], [4.605, 6.231, 15.165], [3.591, 5.09, 19.395], [1.557, 5.494, 9.724], [8.992, 3.432, 15.56], [3.549, 1.445, 19.302]]}, "notes_on_the_results": {"known_limit": "Where our DFT code holds a lanthanide's 4f shell in the core, it uses pslibrary's PAW files with an added f projector. That projector was set by agreement with VASP, so a repeat in VASP isn't wholly independent. "}, "run_times": ["melt and quench of 2 cells with the learned potential PET-MAD, 64 runs (164 atoms): 2,078 to 4,706 s each on 4 vCPUs (AMD EPYC, Intel Xeon).", "r²SCAN relaxation in our DFT code, 128 runs (164 atoms): 149 to 1,070 s each on 16 vCPUs (AMD EPYC, Intel Xeon).", "HSE06 single point in our DFT code, 4 runs (164 atoms): 526 to 915 s each on 16 vCPUs (AMD EPYC, Intel Xeon)."]}